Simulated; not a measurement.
{"formula": "CdSO4", "space_group": "Pmn2_1", "property": "relaxed structure and ground state", "method": {"name": "SCAN", "program": "VASP 6.6.1", "in_general": "The crystal is relaxed with density functional theory in VASP, a plane-wave PAW code, using SCAN, a meta-GGA functional, with spin. DFT starts from a learned potential's guess (PET-MAD or PET-OMat) where that lies near the starting structure, and from the starting structure too where the guess goes far. A few collinear magnetic orders are tried wherever a moment survives, and the relaxation keeps the starting symmetry unless such an order lowers it. All this is at 0 K, for perfectly ordered crystals, without zero-point energy, spin–orbit coupling, a Hubbard U or long-range dispersion forces. VASP gives the energies, forces and stresses, and our own optimiser moves the atoms and the cell, with the stress corrected for the finite cutoff.", "caveats": ["This is the usual orthorhombic CdSO₄. We have no sound structure of the trigonal form that has also been reported."]}, "values": {"volume_Å3_per_atom": 12.1, "density_g_per_cm3": 4.77, "formation_energy_eV_per_atom": -1.553, "band_gap_eV": 3.94, "least_direct_gap_eV": 4.25, "magnetic_order": "none"}, "structure": {"cell": {"a": 6.562, "b": 4.692, "c": 4.716}, "sites": [["Cd", "2a", 0, 0.1406, 0], ["S", "2a", 0, 0.6649, 0.4801], ["O", "2a", 0, 0.3574, 0.4212], ["O", "2a", 0, 0.6999, 0.7909], ["O", "4b", 0.1796, 0.8051, 0.3492]], "relaxed_in": "SCAN", "starting_structure": "a measured one from the Crystallography Open Database", "before_relaxation": {"space_group": "Pmn2_1", "cell": {"a": 6.558, "b": 4.698, "c": 4.719}, "sites": [["Cd", "2a", 0, 0.1416, 0], ["S", "2a", 0, 0.6657, 0.4806], ["O", "2a", 0, 0.36, 0.4203], ["O", "2a", 0, 0.7009, 0.7921], ["O", "4b", 0.1798, 0.8052, 0.3513]]}}, "measured": ["Measured at an unlisted temperature: a = 6.558 Å, b = 4.698 Å and c = 4.719 Å (Zeitschrift für Kristallographie 153, 121, 1980; COD 8103529). The relaxed volume is 0.1% smaller. In the measured cell, the relaxed fractional coordinates put every atom within 0.02 Å of its measured place."], "notes_on_the_results": {"notes": ["Relaxed CdSO₄: space group Pmn2_1, 12 atoms in the primitive cell, 12.10 Å³ per atom, 4.77 g/cm³", "Neighbours: Cd has 8 O at 2.23 to 2.91 Å. S has 4 O (2 at 1.47 and 2 at 1.48 Å). O1 has 1 S at 1.47 Å and 2 Cd at 2.23 and 2.91 Å. O2 has 1 S at 1.47 Å and 2 Cd at 2.29 and 2.80 Å. O3 has 1 S at 1.48 Å and 2 Cd at 2.23 and 2.56 Å. The shortest Cd–S distance is 3.18 Å.", "Formation energy: −1.553 eV per atom, from hcp Cd (space group P6_3/mmc), orthorhombic S₈ (space group Fddd) and O₂ molecules.", "Magnetism: no moments survive from a start with parallel spins.", "Band gap (SCAN): 3.94 eV, indirect, from the zone-boundary point k = (0, 0.5, 0) to Γ. The least direct gap is 4.25 eV, at Γ. Here k is in the reciprocal axes of the conventional cell."]}, "run_times": {"this_calculation": ["VASP, SCAN single point, 2 runs (12 atoms): 2.2 min (36 k-points, spin-polarised, light settings) and 3.3 min (150 k-points) on 4 vCPUs (AMD EPYC).", "The learned potential PET-OMat, finite-difference Hessian to precondition DFT's relaxation (12 atoms): 10 s on 4 vCPUs (Intel Xeon).", "VASP, SCAN relaxation (12 atoms, 36 k-points, 5 steps): 6.6 min on 4 vCPUs (AMD EPYC).", "VASP, SCAN single point with band energies (12 atoms, 72 k-points, bands at 125 k-points): 9.6 min on 4 vCPUs (AMD EPYC).", "Together these used 87 vCPU-minutes."]}}